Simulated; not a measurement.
{"formula": "KNaNdNbO5", "space_group": "P4/nmm", "property": "elastic stiffness", "method": {"name": "r²SCAN, from the stresses under strains of about 1% with the atoms relaxed, at 0 K", "program": "our DFT code", "known_error": "In our tests of r²SCAN on semiconductors and insulators without moments, the bulk modulus was typically 6% from the measured one (167 crystals), and the shear modulus 4%, mostly too high (57)."}, "notes": ["The constants are the independent ones, in Voigt's notation, with x along a and y in the plane of a and b.", "The first three moduli are a polycrystal's, as Hill's means of Reuss's and Voigt's bounds, and they give the sound speeds and the Debye temperature. The hydrostatic bulk modulus is a single crystal's, in the limit of zero pressure. The minimum conductivity is Cahill's estimate of what vibrations alone would carry in the same solid fully disordered, at high temperature, and isn't the crystal's.", "An elastically stable crystal can still have unstable vibrations.", "With 4f held in the core, any softening from those electrons' order or their response to a strain is left out. In our tests on 19 such crystals of trivalent lanthanides, eight of them elements, the bulk modulus was typically 4% from the measured one.", "The remaining notes are on the crystal's structure and ground state.", "Nd is calculated as trivalent, with its 4f electrons held in the core, so their moment and levels are left out. Its PAW file is pslibrary's, regenerated with an added f projector that was set by agreement with VASP.", "The gap in r²SCAN is usually too narrow, but the 4f levels that are left out, above all Pr's and Tb's, can really lie inside a wide gap, and make the real one narrower still."], "values": {"bulk_modulus_GPa": 83.1, "shear_modulus_GPa": 40.3, "young_modulus_GPa": 104, "poisson_ratio": 0.29, "elastically_stable": true, "elastic_constants_GPa": {"C11": 190, "C12": 39.6, "C13": 47.5, "C33": 115, "C44": 31.8, "C66": 30.5}, "density_g_per_cm3": 4.64, "hydrostatic_bulk_modulus_GPa": 81.3, "bulk_modulus_bounds_GPa": [81.3, 84.9], "shear_modulus_bounds_GPa": [37.8, 42.8], "universal_anisotropy_index": 0.71, "bulk_over_shear_modulus": 2.06, "young_moduli_along_x_y_z_GPa": [168, 168, 95.5], "linear_compressibilities_along_x_y_z_per_TPa": [3.09, 3.09, 6.13], "longitudinal_sound_speed_km_per_s": 5.43, "transverse_sound_speed_km_per_s": 2.95, "mean_sound_speed_km_per_s": 3.29, "debye_temperature_K": 396, "minimum_lattice_thermal_conductivity_W_per_m_K": 1.0}, "structure": {"origin_choice": 2, "cell": {"a": 5.736, "c": 8.247}, "sites": [["K", "2a", 0.75, 0.25, 0], ["Na", "2c", 0.25, 0.25, 0.2413], ["Nd", "2b", 0.75, 0.25, 0.5], ["Nb", "2c", 0.25, 0.25, 0.7439], ["O", "2c", 0.25, 0.25, 0.9667], ["O", "8j", 0.0199, 0.0199, 0.6725]], "relaxed_in": "r²SCAN", "starting_structure": "a calculated one from the Materials Project"}, "ground_state": {"method": "r²SCAN", "program": "our DFT code", "energy_above_hull_meV_per_atom": 0, "magnetic_order_without_4f_moments": "none"}, "run_times": {"this_property": ["Our DFT code, r²SCAN relaxation in a fixed cell for the elastic constants, 4 runs (18 atoms, 64 k-points): from 17 s to 25 s (both of those: 6 steps) on 16 vCPUs (AMD EPYC), summing to 76 s.", "Our DFT code, r²SCAN relaxation in a fixed cell for the elastic constants (18 atoms, 64 k-points, 1 step): 18 s on 4 vCPUs (AMD EPYC).", "Together these used 21 vCPU-minutes."]}}